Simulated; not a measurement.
{"formula": "Li2SeO4", "space_group": "R-3", "property": "relaxed structure and formation energy", "method": {"name": "r²SCAN", "program": "dft", "known_error": "On oxides and halides in our tests, it missed measured formation enthalpies by 0.07 eV per atom and volumes by 1% on average. Its competing phases and elements may have used any of our builds. Put on one zero, their energies agreed within 0.13 meV per atom in nine of ten, but about one magnetic run in fifty ended in another state."}, "notes": ["A learned potential took the relaxation's first steps, and DFT finished it. No distortion of lower symmetry was looked for, except any that an order of spins or orbitals brings, so the crystal may be unstable against one.", "The hull is built from a list of measured and predicted phases of these elements, in the same method. Most of those were relaxed by a learned potential and then loosely by DFT, which in a few left the potential's cell as it was.", "A label such as Li1 counts that element's sites, in the structure's order.", "The formation energy is relative to bcc Li, trigonal Se and O₂ molecules.", "The gap in r²SCAN is typically 20 to 30% too narrow, by our tests."], "values": {"formation_energy_eV_per_atom": -1.569, "energy_above_hull_meV_per_atom": 0, "cohesive_energy_eV_per_atom": 4.0, "band_gap_eV": 4.93, "gap_is_direct": false, "least_direct_gap_eV": 4.98, "density_g_per_cm3": 2.99, "volume_Å3_per_atom": 12.46, "magnetic_order": "none", "dimensions_of_bonding": 3, "is_polar": false, "nearest_neighbours_Å": {"Se–O": 1.64, "Li–O": 1.93}, "neighbours": {"Li1 and Li2": "4 O at 1.93 to 1.98 Å [LiO₄ tetrahedron, angles 103 to 117°]", "Se": "4 O (3 at 1.64 and 1 at 1.65 Å) [SeO₄ tetrahedron]", "O1, O2, O3 and O4": "1 Se at 1.64 to 1.65 Å and 2 Li at 1.93 to 1.98 Å"}, "shortest_distances_of_other_pairs_Å": {"Li–Li": 3.07}, "lowest_mixture_of_other_formulas": [{"formula": "Li2SeO3", "space_group": "C2/c", "share_of_atoms": 0.857, "formation_energy_eV_per_atom": -1.698, "structure_is_by_analogy": true}, {"formula": "O2", "space_group": "C2/m", "share_of_atoms": 0.143, "formation_energy_eV_per_atom": -0.028, "structure_is_from": "the Materials Project"}], "energy_above_that_mixture_meV_per_atom": -110}, "measured": ["Measured at an unlisted temperature: a = 13.931 Å and c = 9.304 Å (Hartman, Zeitschrift für Kristallographie 187, 139, 1989; COD 8104305). The relaxed volume is 0.3% larger. In the measured cell, the relaxed fractional coordinates put every atom within 0.02 Å of its measured place.", "Measured: formation enthalpy -1127.7 kJ/mol (single crystal, 298.15 K, solution calorimetry).", "Measured: formation enthalpy -1.6697 eV/atom (single crystal, 298.15 K, solution calorimetry).", "Measured: volume 12.41 Å³/atom (diffraction)."], "structure": {"cell": {"a": 13.954, "c": 9.306}, "sites": [["Li", "18f", 0.0163, 0.2081, 0.0856], ["Li", "18f", 0.0196, 0.212, 0.4154], ["Se", "18f", 0.0147, 0.2126, 0.7503], ["O", "18f", 0.0039, 0.3244, 0.7486], ["O", "18f", 0.0786, 0.2086, 0.8967], ["O", "18f", 0.0812, 0.2094, 0.606], ["O", "18f", 0.1042, 0.215, 0.2501]], "relaxed_in": "r²SCAN", "before_relaxation": {"source": "a measured one from the Crystallography Open Database", "space_group": "R-3", "cell": {"a": 13.931, "c": 9.304}, "sites": [["Li", "18f", 0.0169, 0.2074, 0.0858], ["Li", "18f", 0.0202, 0.2115, 0.4153], ["Se", "18f", 0.0147, 0.2126, 0.7505], ["O", "18f", 0.0043, 0.3241, 0.7485], ["O", "18f", 0.0786, 0.2085, 0.8957], ["O", "18f", 0.0816, 0.2093, 0.6072], ["O", "18f", 0.105, 0.2154, 0.2508]]}}, "notes_on_the_results": {"notes": ["Through its 4 O, each Li shares corners with 4 Li (Li–O–Li 105 to 113°) and 4 Se. Through its 4 O, Se shares corners with 8 Li.", "Another structure of this formula, one built by analogy with a form of Li₂SO₄, in space group P2_1/c, lies 9 meV per atom above the crystal.", "The relaxed crystal is itself among the listed phases, one from the Materials Project, and the Materials Project or the COD lists a sample in its space group.", "No moments survive from a start with parallel spins.", "The band gap is indirect, from a point near k = (0, 0, 0.48) to Γ. The least direct gap lies at Γ. Here k is in the reciprocal axes of the conventional cell."]}, "run_times": {"relaxation_and_ground_state": ["The learned potential PET-MAD, first guess at the structure, which DFT may not use (42 atoms): 15 s on 4 vCPUs (AMD EPYC).", "r²SCAN single point, 2 runs (42 atoms): 11 s (3×3×3 k-mesh, spin-polarised) and 14 s (100 k-points) on 16 vCPUs (AMD EPYC).", "r²SCAN relaxation (42 atoms, 3×3×3 k-mesh, 4 steps): 11 s on 16 vCPUs (AMD EPYC).", "r²SCAN single point with band energies, 3 runs (42 atoms, 3×3×3 k-mesh): from 9 s (bands at 10 k-points) to 20 s (bands at 48 k-points) on 16 vCPUs (AMD EPYC), summing to 38 s.", "Together these used 21 vCPU-minutes."]}}